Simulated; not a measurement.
{"material": "amorphous SiO₂/largely crystalline HfO₂ with an oxide layer of 75% Na and 25% In", "family": "dipole layers between amorphous silica and largely crystalline hafnia", "design": {"dopant": "In", "codopant": "Na", "share": 75}, "added_cations_1e14_per_cm2": {"In": 1.81, "Na": 5.44}, "method": "Learned potentials made this structure. NEP89 quenched the two films, and PET-MAD relaxed them, and then, with every mass set to 25 u, melted the middle of the stack at 5000 K, held it at 3200 K for 4.5 ps, cooled it to 1400 K in 9 ps and then to 100 K, and relaxed it. r²SCAN in our DFT code at 500 eV (PAW, Γ point, dipole correction) then relaxed it for up to 12 steps, towards 0.12 eV/Å. Atoms tagged 0 stayed where the potentials put them, and those tagged 2 moved as one body. The undoped stacks' and crystalline oxides' values were calculated beforehand in our DFT code, with the same PAW files. A threshold shift is the vacuum step of a blank, which is the same stack with a layer of HfO₂, less this stack's.", "check_against_measurements": {"summary": "This method missed its check against measured shifts twice. At first, against the stack with no layer, only three of La, Al, Y, Mg and Sc had the right sign, where four were asked. The blank was brought in after that, and Ti, Ta, Sr and three lanthanides were tried, the last with Y standing in for them in the melt. Differences between layers were then 0.32 V off (root mean square), where 0.25 was allowed and predicting no change gives 0.44. Against the blank, ten of the 11 shifts were too negative, and two of the three measured as positive weren't reproduced. The most negative shift was about twice the largest reported for it, and for the four new elements with negative measured shifts, differences were no better than predicting none. So the check supports a large change's direction, and not its size. Most measured doses are unknown, and two values are inferred from abstracts. The other elements, and the gap, thickness and energy, are unchecked.", "properties": {"threshold shift": {"bar": "missed, with differences between layers 0.32 V off, where 0.25 was allowed and predicting no change gives 0.44, and two of three measured positive shifts not reproduced", "least_change_taken_as_resolved": "0.75 V"}}}, "limits": "There is no silicon channel, gate metal or fixed charge, and the layer was put at the interface by hand. The potentials have no explicit long-range electrostatics. PET-MAD's energies favour large dipoles more than r²SCAN's do, so it probably exaggerates differences between layers. The slab's free faces can set its gap. The melt's height is fixed by an assumed volume for each oxide, which the added thickness mostly repeats.", "zero_of_the_shifts": "The blank only adds HfO₂ to HfO₂, which should shift nothing, yet its vacuum step lies 0.26 ± 0.05 V from that of the stack with no layer, for an unknown cause. So the zero of these shifts is unsure by about that much, and those from the blank were mostly more negative than the measured ones.", "cells": 126, "threshold_shift_V": {"mean": -1.382, "standard_error": 0.087}, "added_thickness_angstrom": {"mean": 1.773, "standard_error": 0.024}, "slab_gap_r2SCAN_plus_HSE06_opening_eV": {"mean": 4.231, "standard_error": 0.097}, "energy_per_cation_from_crystalline_oxide_eV": {"mean": -0.896, "standard_error": 0.03}, "single_cells_shifts_V": [-1.57, -1.4, -1.02, -1.58, -0.81, -1.2, -2.35, -3.67, -2.4, -2.58, -0.44, -2.51, -1.2, -1.08, -1.69, -1.67, -1.75, -2.22, -1.59, -1.41, -2.4, -1.09, -1.21, -0.78, -1.3, -1.19, -1.79, -3.62, -0.72, 0.68, -0.81, -3.46, -2.56, -0.12, -0.6, -0.72, -3.05, -0.35, -0.91, -0.51, 1.28, -2.26, 0.01, -2.06, 0.15, -0.02, -0.34, -0.52, -0.57, -2.1, -1.63, -1.49, -0.7, -0.52, -0.55, -1.75, -0.99, -0.34, -4.31, -0.47, -1.96, -0.55, -0.29, -0.81, -1.03, -1.21, -1.27, -3.45, -2.86, -2.17, 0.83, -2.29, -2.19, -1.61, -2.24, -2.09, -1.86, -2.72, -2.19, -0.59, -0.9, -1.71, -3.31, -1.76, -1.67, -1.46, -1.82, -1.36, 0.06, -0.95, -2.07, -1.74, -0.8, 0.43, -1.82, -0.59, -1.4, -0.85, -1.62, -1.9, -0.96, -0.35, -0.72, -1.86, -0.8, -4.19, -1.64, -0.84, -1.25, -1.52, -2.17, -2.08, -0.89, -1.21, -2.02, -1.43, -1.49, -0.92, -2.52, -0.07, 0.28, -1.89, -0.88, -1.19, -0.84, -1.07], "report": "Means over 126 cells, each ± its standard error. Learned potentials melted, quenched and relaxed them, and r²SCAN relaxed their middles further.\nLeft out: 2 because an atom of the melt reached an outer face.\nThreshold shift from the blank: −1.38 ± 0.09 V. Single cells scatter by 0.98 V, with quartiles of −1.95, −1.33 and −0.79 V.\nThat is a dipole of −0.51 ± 0.03 D for each added cation, counted positive where the hafnia's side is positive.\nFrom the stack with no layer, the shift would be −1.12 ± 0.09 V. The check against measurements didn't settle which zero is better.\nFormal ionic charges on the same atoms, with no electronic screening, would give −1.81 ± 0.30 V from the blank.\nIn 4 of the cells, HSE06 at fixed atoms moves the shift by −0.07 ± 0.04 V. That isn't included.\nNo measured shift was compared for In.\nNo measured shift was compared for Na.\nIn: effective coordination number 4.5, with In–O bonds of 2.11 Å. Of its oxygens, 43% also bind Si and 61% Hf. Its depths have a standard deviation of 1.6 Å.\nNa: effective coordination number 4.1, with Na–O bonds of 2.38 Å. Of its oxygens, 60% also bind Si and 52% Hf. Its depths have a standard deviation of 2.4 Å.\nAgainst the stack with no layer, Si–O–Si bridges change by −0.7 ± 0.2 a cell, and oxygens on just one Si by +1.7 ± 0.3. Against the blank, whose HfO₂ itself opens about two bridges, they change by +1.3 ± 0.2 and −2.4 ± 0.3.\nThickness added to the stack with no layer: +1.77 ± 0.02 Å. The melt was held 1.83 Å taller, by an assumed 25.2 Å³ for each added cation with its oxygen, so this thickness mostly repeats an input.\nGap of the whole slab: 4.23 ± 0.10 eV, against 5.09 in the blank. It is r²SCAN's mean of 3.25 eV, plus the 0.98 eV that HSE06 adds in 4 of the cells.\nIn r²SCAN the highest filled state lies 94% on O, with 31% in the two unmelted outer layers. In r²SCAN the lowest empty state lies 56% on O, 20% on In, 10% on Si, 8% on Hf, 6% on Na, with 22% in the two unmelted outer layers. A state's shares are as our DFT code divides it among the atoms, and another division would give other shares.\nEnergy to take in a cation from In₂O₃ (space group 206, relaxed in r²SCAN in VASP) and Na₂O (space group 225, relaxed in r²SCAN in VASP): −0.90 ± 0.03 eV. It includes what the fast quench leaves in the glass.\nr²SCAN's root mean square force on the melted atoms was 0.30 eV/Å before it relaxed them. The largest force left in a cell has a median of 0.10 eV/Å, and is at most 2.07.", "run_times": ["melt and quench of 2 cells with the learned potential PET-MAD, 64 runs (158 atoms): 2,750 to 7,012 s each on 4 vCPUs (AMD EPYC, Intel Xeon).", "r²SCAN relaxation in our DFT code, 126 runs (158 atoms): 117 to 786 s each on 16 vCPUs (AMD EPYC, Intel Xeon).", "HSE06 single point in our DFT code, 4 runs (158 atoms): 365 to 646 s each on 16 vCPUs (AMD EPYC)."]}